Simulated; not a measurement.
{"film": "amorphous In–Ga oxide (In:Ga = 3:1)", "defect": "one added H", "method": "Plane-wave PAW DFT in VASP 6.6.1, with the potentials In_d, Ga_d_GW, Zn, O and H, at 450 eV, in a periodic amorphous cell of about 72 metal atoms, made self-consistent at the one k-point (¼, ¼, ¼). Each run begins with a rough one in PBEsol, which in a charged cell gives a BRMIX warning, as it starts from neutral atoms. Every run is a single point at a structure that r²SCAN relaxed in our DFT code, in a cell that a learned potential had quenched. A defect's structure is a minimum from a search about one site. It needn't be the lowest there, nor its charge the stable one. The cell has one defect for about 100 O, and a uniform background cancels any charge. Its O are matched to the perfect film's by the least movement, which also names any vacant site, and a distance from the defect is from the nearest of that site and its H. r²SCAN and LAK are meta-GGAs, and HSE06 is a screened hybrid. A shift is a core electron's binding energy, as XPS sees it, less its element's mean in the perfect cell. An initial-state shift has no hole, and is that of the depth of r²SCAN's 1s level, for the metals too. A shift with the hole comes from the cost in total energy of taking an electron from one atom's O 1s, In 3d, Ga 2p or Zn 2p shell and out of the cell, while the valence electrons relax, without spin, and the atoms and the other core electrons are held. That cost less the 1s level's depth is set against its mean over eight O, or two atoms of that metal, drawn at random from the perfect cell, and the difference is added to the initial-state shift. A defect's cell is aligned with the perfect one on the levels of the half of the atoms that lie furthest from the defect. The atoms described are any hydroxyl's O, the nearest metal to any H on metal and, where electrons are trapped, the nearby metal or pair of metals whose spheres gain most s electrons in r²SCAN. Beside an H, those must also match the metals that hold the electrons in our DFT code. If that leaves no O or no metal, the most changed one is added, which is that within 4 Å whose 1s level the defect moves most, up or down. In, Ga and Zn count as bonded to O within 2.65, 2.35 and 2.5 Å, and to H within 2.45, 2.2 and 2.25, and H to O within 1.3.", "film's_making": "The film is modelled by 8 cubic, periodic and stoichiometric cells of 180 atoms, with no surface and no hydrogen of their own. A learned potential cooled each from a melt, at 10 K/ps from 1,900 to 700 K, at no pressure. r²SCAN relaxed the cells to zero pressure, though a cube keeps a shear stress of about 1 GPa, and aged them: it put a vacancy (neutral, and +2) or a proton at each O, or a hydride beside each metal atom, relaxed, undid that and relaxed again, and kept any form that was over 0.04 eV lower with no O–O or metal–metal bond. A wider search can still find lower ones. A sputtered or ALD film isn't made so, and its structure may differ.", "known_errors": "An initial-state shift can have the wrong sign beside a defect: in our first 450 or so defects, r²SCAN's hole added 0.4 to 1.0 eV at a hydroxyl, and took 0.3 to 1.0 eV from a metal with trapped electrons, 0.2 ± 0.1 from a hydride's metal and 0.1 ± 0.2 from an O beside a vacancy. Beside a charged defect that was alone, with no free carriers, the shifts would be roughly 0.2 eV higher for each positive charge and lower for each negative one, which can be 100% of them, and that isn't added. The few drawn atoms leave the zero of the shifts with a hole unsure by about 0.04 eV, or 8% of a shift of 0.5 eV. In five defects' cells, a cutoff of 600 eV or four k-points moved r²SCAN's shifts by at most 0.01 eV, or 2% of their mean size. Between gases, such shifts were within about 5% of those of PySCF with all electrons, though each metal had only two or three gases. No larger cell was tried, and no second code has repeated a film.", "lab_check": "Against hydroxyls' measured O 1s shifts in eight crystalline hydroxides and oxyhydroxides, r²SCAN's were 14% (0.16 eV) off on average, mostly too small, which passes our bar of 25%. LAK's and HSE06's were 12% off. In amorphous InGaZnO₄, ZnGa₂O₄ and ZnAl₂O₄, seven separations of O 1s from a metal's line, less the same in that metal's own oxide, were 92% (0.23 eV) off in r²SCAN, which misses that bar, though the sources themselves scatter by 0.1 to 0.3 eV. The shifts of metal–metal bonds in GaSe and InSe had the right sign and were 33% too small, but are too few for a test. No shift at a vacancy or a hydride was checked.", "series": "XPS shifts: added H atoms in amorphous In–Ga oxide (In:Ga = 3:1)", "cell": {"name": "cell 1, site 148", "atoms_with_no_defect": "In54 Ga18 O108", "side_Å": 13.27, "film's_density_g/cm³": 6.51}, "charge": "−1", "hydrogen_is": "H on metal", "atoms_within_4_Å_of_the_defect_or_described_below,_by_their_numbers_in_this_cell,_xyz_in_Å": "H 180: 0.00 0.00 0.00; In 19: -0.79 -1.41 0.50; Ga 60: 1.19 1.93 -0.04; O 148: -0.61 2.10 -0.65; O 147: 2.09 0.49 -1.07; O 77: 1.98 0.91 1.54; O 90: 0.13 -2.35 -1.35; O 125: -0.63 -0.47 2.64; In 26: 1.32 -0.81 -2.52; O 105: 2.14 -2.12 0.79; O 173: -2.82 -1.47 -0.12; Ga 55: 1.04 0.15 3.04; Ga 63: -1.10 1.78 -2.48; O 115: -2.17 0.14 -2.53; O 74: 0.24 0.73 -3.29; In 43: 3.35 -0.36 0.45; In 37: -1.42 3.01 1.10; O 97: 0.82 3.24 1.36; O 114: -1.48 -2.96 1.78; O 126: 2.31 3.04 -1.18", "about_this_form": ["This form is a minimum in r²SCAN, but not in HSE06. Relaxing it in HSE06 in our DFT code led to another structure, with a move of 0.7 Å. All values here, HSE06's included, are at r²SCAN's structure.", "This form came from a search for H on metal, which usually isn't the lowest at this charge: in r²SCAN a hydroxyl beside a metal–metal bond is often lower.", "The film doesn't go back once this defect is undone, so its changes include a lasting rearrangement."], "atoms": [{"line": "O 1s of atom 148", "is": "the most changed O within 4 Å", "neighbours_(and_how_many_O_each_metal_has)": "Ga at 1.91 Å (5 O), Ga at 1.92 Å (5 O), In at 2.13 Å (5 O); H at 2.28 Å", "from_the_defect_Å": 2.28, "in_the_perfect_film": "Ga at 1.93 Å (5 O), Ga at 1.93 Å (5 O), In at 2.13 Å (5 O)", "moved_from_there_Å": 0.38, "initial-state_shift_in_r²SCAN_eV": 0.27, "of_which_the_change_from_the_perfect_film_eV": 0.45, "shift_with_the_hole_eV": {"r²SCAN": 0.34, "LAK": 0.32, "HSE06": 0.32}}, {"line": "In 3d of atom 19", "is": "the nearest metal to an H on metal", "neighbours": "O at 2.12, 2.13, 2.27 and 2.34 Å; H at 1.69 Å; nearest metal In at 3.23 Å", "from_the_defect_Å": 1.69, "in_the_perfect_film": "O at 2.15, 2.17, 2.19, 2.22, 2.30 and 2.47 Å; nearest metal Ga at 3.38 Å", "moved_from_there_Å": 0.43, "initial-state_shift_in_r²SCAN_eV": 0.22, "of_which_the_change_from_the_perfect_film_eV": -0.35, "shift_with_the_hole_eV": {"r²SCAN": 0.06, "LAK": 0.05, "HSE06": 0.04}}], "other_atoms_within_4_Å": {"columns": "the atom (and its neighbours), its distance from the defect in Å, its initial-state shift in r²SCAN, and the change in that from the perfect film, in eV", "rows": ["Ga 60 (5 O) 2.27 0.38 0.46", "O 147 (In2Ga2, was In3Ga) 2.39 0.09 -0.09", "O 77 (In2Ga2) 2.67 0.67 0.01", "O 90 (In3Ga) 2.72 0.41 0.05", "O 125 (In3Ga, was In2Ga) 2.75 0.08 -0.42", "In 26 (6 O) 2.96 0.38 0.18", "O 105 (In3, was In4) 3.12 -0.21 -0.39", "O 173 (In2Ga) 3.18 -0.07 0.08", "Ga 55 (4 O) 3.22 0.29 -0.27", "Ga 63 (5 O) 3.24 -0.05 0.26", "O 115 (InGa2) 3.34 -0.10 0.20", "O 74 (In2Ga) 3.38 -0.21 0.09", "In 43 (6 O) 3.40 -0.04 -0.23", "In 37 (5 O) 3.50 0.01 0.27", "O 97 (In3Ga, was In2Ga) 3.61 -0.04 0.21", "O 114 (In4) 3.76 0.21 0.11", "O 126 (InGa3, was Ga3) 4.00 0.34 0.30"]}, "initial-state_shifts_in_r²SCAN_of_the_cell's_108_O": {"mean_change_from_the_perfect_film_of_the_12_within_4_Å_eV": 0.05, "greatest_eV": {"here": 0.96, "at_the_same_sites_in_the_perfect_film": 1.23}, "number_over_+0.8_eV": {"here": 3, "at_the_same_sites_in_the_perfect_film": 3}}, "rough_addition_to_the_shifts_beside_the_defect_if_it_were_alone,_with_no_background_or_free_carriers,_as_a_point_charge_in_the_film's_calculated_static_permittivity_eV": -0.17, "mean_seconds_for_one_hole_on_16_vCPUs,_with_the_last_two_starting_from_r²SCAN's_orbitals": {"the start in PBEsol": 268, "r²SCAN": 459, "LAK": 713, "HSE06": 2634}, "run_times": ["r²SCAN ground state, with core levels and field gradients, in VASP, 2 runs (180 to 181 atoms): 640 to 1,121 s each on 16 vCPUs (AMD EPYC, Intel Xeon).", "single points with a core hole in r²SCAN, then LAK, then HSE06, in VASP, 2 runs (181 atoms): 3,881 to 4,271 s each on 16 vCPUs (AMD EPYC, Intel Xeon).", "LAK ground state, with core levels and field gradients, in VASP (181 atoms): 864 s on 16 vCPUs (Intel Xeon).", "HSE06 ground state, with core levels and field gradients, in VASP (181 atoms): 3,497 s on 16 vCPUs (Intel Xeon)."]}